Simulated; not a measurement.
{"formula": "Zr5VSb2", "space_group": "I4/mcm", "property": "magnetic ground state among collinear orders", "method": {"name": "r²SCAN", "program": "dft", "known_error": "On metals of V to Ni other than oxides and halides in our tests, it told rightly whether a magnet has a net moment or is an antiferromagnet in 82 of 96, made strong magnets' net moments 14% too large on average, and gave moments to 13 of 22 that have no magnetic order. Its competing phases and elements may have used any of our builds. Put on one zero, their energies agreed within 0.13 meV per atom in nine of ten, but about one magnetic run in fifty ended in another state."}, "notes": ["The moments are spins alone, and a site's is that within a sphere whose radius is about 0.4 of its atom's shortest bond.", "The values with spin–orbit coupling rest on a further run, with no atom moved and the spins started along c. All the others leave it out.", "Plain r²SCAN's moments in the antiferromagnetic metals that we tested were about right where the measured ones are large, but 1 to 2 μB too high where those are about 2 μB or less. Plain r²SCAN also gives moments, small or large, to many metals that have no magnetic order."], "caution": "Some of these results are doubtful; see the notes after them.", "values": {"magnetic_order": "antiferromagnetic", "kind_of_order_is_decided_in_this_method": true, "net_moment_μB_per_formula_unit": 0.0, "site_moments_μB": {"V": [1.0, -1.0]}, "with_spin_orbit": {"sizes_of_spin_moments_μB": {"V": 0.98}}, "without_it_on_the_same_k_points": {"sizes_of_spin_moments_μB": {"V": 0.98}}, "list_of_orders": [{"order": "the ground state's order (spins opposed in all of the V–V pairs at 2.79 Å and all at 7.89 Å)", "energy_meV_per_magnetic_atom": -6.2}, {"order": "spins opposed in all of the V–V pairs at 2.79 Å and none at 7.89 Å", "energy_meV_per_magnetic_atom": -5.7}, {"order": "no moments", "energy_meV_per_magnetic_atom": 0}]}, "structure": {"cell": {"a": 11.167, "c": 5.581}, "sites": [["Zr", "4b", 0, 0.5, 0.25], ["Zr", "16k", 0.0752, 0.2071, 0], ["V", "4a", 0, 0, 0.25], ["Sb", "8h", 0.1621, 0.6621, 0]], "relaxed_in": "r²SCAN", "starting_structure": "a calculated one, made by putting other elements into a structure from the Materials Project or the Crystallography Open Database and relaxing it with the learned potential PET-OMat"}, "ground_state": {"method": "r²SCAN", "program": "dft", "energy_above_hull_meV_per_atom": 6}, "notes_on_the_results": {"notes": ["By their coarse meshes of k-points, the list's energies can be several meV off.", "Spins are opposed in all of the V–V pairs at 2.79 Å. The spins form alternating (101) layers, 2.5 Å apart. DFT often gives a metal weak moments that the real one lacks, so this one's may not be real.", "This is the lowest state found from 11 collinear starts. The list's distances and energies, per V, are from rougher runs with fewer k-points, on the structure relaxed from parallel spins. With the two compared states relaxed and with the full k-points, this state lies 8.3 meV per V below the state without moments."]}}